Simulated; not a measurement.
{"formula": "FePO4", "space_group": "Cmcm", "property": "pair of antisites", "of": {"defect": "O and P on each other's sites", "ends_as": "another defect, in which an exchanged atom lies far from the site that it was given", "charge": 0}, "method": {"name": "r²SCAN+U (U = 2.5 eV on Fe) supercell, relaxed in a fixed cell", "program": "dft", "known_error": "It wasn't checked against measurement; in our tests larger cells changed it by up to 0.52 eV, and may change it by more where the two atoms aren't neighbours or leave their sites."}, "notes": ["Two nearby atoms of unlike elements, from among O and P, were exchanged in an antiferromagnetic supercell of 96 atoms that repeats every 10.5 Å, and all atoms were relaxed in the fixed cell.", "Only the neutral defect was calculated, though in a crystal with a gap a charged one may cost less.", "An element's sites are numbered in the order in which the structure lists them.", "The remaining notes are on the crystal's structure and ground state.", "In our tests on oxides, the gap in r²SCAN with a U missed measured ones by 0.5 eV on average, and was about as often too wide as too narrow.", "r²SCAN+U can choose the wrong magnetic order, or give one to a crystal that really has none."], "caution": "Some of these results are doubtful; see the notes after them.", "values": {"energy_to_exchange_two_nearby_atoms_eV": 10.98}, "structure": {"cell": {"a": 5.233, "b": 7.805, "c": 6.363}, "sites": [["Fe", "4a", 0, 0, 0], ["P", "4c", 0, 0.3491, 0.25], ["O", "8f", 0, 0.2423, 0.0511], ["O", "8g", 0.2432, 0.4659, 0.25]], "relaxed_in": "r²SCAN+U (U = 2.5 eV on Fe)", "starting_structure": "a calculated one from the Materials Project"}, "ground_state": {"method": "r²SCAN+U", "program": "dft", "energy_above_hull_meV_per_atom": 0, "magnetic_order": "antiferromagnetic"}, "notes_on_the_results": {"notes": ["The cheapest pair that stays exchanged is O1–P (3.32 Å), whose exchange takes 10.98 eV.", "The exchanged P ends 1.4 Å and the exchanged O ends 1.0 Å from the site that it was given, so the energy is that of what the swap turns into, and not of a plain pair of antisites. The distances that shorten by 0.4 Å or more, to under 3.6 Å, are 1 O–P from 2.70 to 1.49 Å, 1 O–P from 2.85 to 1.49 Å, 1 O–P from 3.24 to 1.66 Å, 1 Fe–P from 3.28 to 2.73 Å, 1 Fe–O from 3.32 to 2.43 Å, 1 Fe–O from 3.28 to 2.72 Å and 29 more, which may include new bonds. In all, 1 Fe, 4 O and 1 P move by 0.7 to 1.6 Å.", "It has a net moment of 2.00 μB. The crystal's gap in r²SCAN+U is 2.32 eV, and the swap leaves 4.0 electrons in it, about 1.3 eV above the valence band (from 0.9 to 1.6 eV in this cell). Further filled levels lie up to about 0.2 eV above the valence band.", "With a U, electrons can settle in several states. Those beside the swap weren't fully searched, and no start moved an electron between atoms, so a lower state may have been missed.", "A learned potential (PET-OMat) gave DFT its first guesses, and found no other low minimum by pushing the atoms around this pair, leaving aside any in which it goes back. Also relaxed: O2–P (1.57 Å), 0.56 eV higher; O2–P (3.28 Å), 8.05 eV higher. O1–P (1.52 Å) doesn't count, since on relaxing one of the two atoms goes back to its own site. Further pairs were relaxed only with that potential, which puts O1–P (3.72 Å) and O2–P (3.72 Å) higher, though it can misrank them. The relaxation kept any symmetry that the pair has, which may be all that stops its atoms from going back.", "The remaining notes are on the crystal's structure and ground state.", "In rougher runs, whose k-points may differ, another magnetic order lies only 2.6 meV per Fe above the one that is given, and has a gap in r²SCAN+U that is about 0.3 eV narrower."]}, "run_times": {"this_property": ["The learned potential PET-OMat, relaxations of a supercell with an antisite pair, 2 runs (96 atoms): 97 s (2 defect positions) and 2.2 min (4 defect positions) on 16 vCPUs.", "r²SCAN+U relaxation in a fixed cell, 6 runs (96 atoms, 8 k-points, spin-polarised): from 71 s (5 steps) to 4.4 min (12 steps) on 16 vCPUs (AMD EPYC), summing to 19 min.", "r²SCAN+U single point, 2 runs (12 atoms, spin-polarised): 12 s (64 k-points) and 16 s (128 k-points) on 4 vCPUs (AMD EPYC).", "r²SCAN+U single point, 2 runs (96 atoms, 16 k-points, spin-polarised): 62 s to 1.9 min each on 16 vCPUs (AMD EPYC).", "Together these used 6.8 vCPU-hours.", "Its runs, timed or not, include those on the perfect crystal."]}}